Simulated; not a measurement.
{"formula": "Cs2NbI2Cl4", "space_group": "I4/mmm", "property": "refractive index and optical absorption", "method": {"name": "r²SCAN+rVV10 by independent particles, moved to HSE06's gap, without excitons, local fields, phonons or spin–orbit coupling", "program": "dft", "known_error": "We have no test on magnets, and in our tests on 54 other crystals with direct gaps over 1.2 eV, it missed the refractive index measured below the gap by 3% on average."}, "notes": ["Spin–orbit coupling, which is left out, may change the gap and this spectrum.", "The onsets share the error of HSE06's gap. In our one test on a magnet of a 4d or 5d metal HSE06's gap was about 2 eV wider than the measured one, and in 44 magnetic insulators of 3d metals it missed by 0.7 eV on average.", "Coordinates of k are in the reciprocal axes of the conventional cell.", "The remaining notes are on the crystal's structure and ground state.", "Without a U, the gap in r²SCAN+rVV10 of a compound with moments on an open d shell can be several times too narrow.", "r²SCAN+rVV10 can choose the wrong magnetic order, or give one to a crystal that really has none."], "caution": "Some of these results are doubtful; see the notes after them.", "values": {"refractive_index_at_long_wavelengths": 2.0, "electronic_permittivity": 4.02, "refractive_index_at_589_nm": 1.86, "refractive_index_at_589_nm_by_polarisation": {"across c": 1.83, "along c": 1.91}, "birefringence_at_long_wavelengths": 0.145, "birefringence_at_589_nm": 0.084, "abbe_number": null, "onset_of_direct_absorption_at_1_per_μm_eV": 1.64, "onset_above_band_gap_eV": 0.47, "onset_of_direct_absorption_at_10_per_μm_eV": 1.68, "direct_absorption_at_589_nm_per_μm": 0, "efficiency_of_an_ideal_solar_cell_0.5_μm_thick_by_direct_absorption_percent": 8.9}, "structure": {"cell": {"a": 7.764, "c": 10.249}, "sites": [["Cs", "4d", 0, 0.5, 0.25], ["Nb", "2a", 0, 0, 0], ["I", "4e", 0, 0, 0.2755], ["Cl", "8h", 0.2201, 0.2201, 0]], "relaxed_in": "r²SCAN+rVV10", "starting_structure": "a calculated one from the Alexandria database"}, "ground_state": {"method": "r²SCAN+rVV10", "program": "dft", "energy_above_hull_meV_per_atom": 11, "magnetic_order": "ferromagnetic", "kind_of_order_is_decided_in_this_method": false}, "notes_on_the_results": {"notes": ["Every transition is moved up by 1.08 eV, which makes the least direct gap 1.37 eV, as in HSE06. The band gap in HSE06 is 1.16 eV, and without phonons nothing is absorbed between the two.", "The transition across r²SCAN+rVV10's least direct gap, at the zone-boundary point k = (0, 0, 1), is forbidden or nearly so: its Kane energy 2|p|²/m is under 0.01 eV. No transition at that point up to 3.0 eV higher has a mean Kane energy of 1 eV.", "The polarisations' onsets lie close together: their spread, from where one reaches 1 per μm to where all do, is 0.03 eV.", "Up to 8 eV, the mean ε₂, smoothed by 0.1 eV, has peaks of 2.7 at 1.7 eV, 2.0 at 3.8 eV, 2.2 at 4.9 eV and 4.3 at 5.6 eV.", "The mean index rises by 0.4628 from 656 to 486 nm, for an Abbe number of 1.9, which doesn't count, since the crystal absorbs at or near those wavelengths.", "Sunlight (AM1.5G) offers 41.8 mA/cm² above the band gap of 1.16 eV, of which a film 500 nm thick on a mirror, with no reflection at its front, absorbs 11.6 by direct transitions. With only the radiative loss of a perfect absorber with that gap, a film's efficiency would be 8.9%. That is as uncertain as the absorption near the edge.", "The shift exceeds the gap that it corrects, so the strength of the absorption near the edge is uncertain. Where that absorption is strong, the index is uncertain too, even at long wavelengths. In a magnet one shift for all transitions is crude, and those within an ion's own shell, which colour many such crystals, are missing. Its magnetic order, with its orbitals, has less symmetry than the given structure, and so adds to any difference between polarisations. Domains, or warmth, would average that part out. If p, d or f levels of I form a band edge, spin–orbit coupling mixes them, which can brighten a weak or forbidden transition, though not one that parity forbids.", "The order of its spins splits polarisations that the given structure makes alike, so the spread of the onsets is unsure, and the birefringence may owe something to that order.", "The remaining notes are on the crystal's structure and ground state.", "The magnetic order is undecided, since the lowest states are too close to rank with confidence.", "A distortion to a lower symmetry shifts atoms by up to 0.02 Å, which is averaged out in the structure that is given."]}, "run_times": {"this_property": ["HSE06 single point with band energies (9 atoms, 3×3×3 k-mesh, bands at 5 k-points, spin-polarised): 32 s on 16 vCPUs (Intel Xeon).", "r²SCAN+rVV10 single point with independent-particle optics (9 atoms, 5×5×5 k-mesh, 106 bands, k·p interpolation between the k-points, spin-polarised): 28 s on 16 vCPUs (Intel Xeon).", "r²SCAN+rVV10 single point with independent-particle optics (9 atoms, 5×5×5 k-mesh, 1 k-point for the optics, 18 empty bands, spin-polarised): 33 s on 16 vCPUs (Intel Xeon).", "Together these used 25 vCPU-minutes."]}}